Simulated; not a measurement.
{"formula": "Ag2Al2Te3Se", "space_group": "C2", "property": "point defect", "of": {"defect": "Mg on Al's site"}, "method": {"name": "r²SCAN+rVV10 supercell at one k-point, searched from several starting structures in PBEsol, corrected for its size, and set against HSE06's band edges", "program": "VASP 6.6.1, with our DFT code for the band edges and the permittivity, and pydefect 0.10.1 for the correction", "known_error": "Twenty-four acceptors' levels were 0.26 eV from measured ones on average, and mostly too deep; formation energies were 0.5 eV off for Schottky and Frenkel pairs, nearly all in halides, and a like calculation of neutral oxygen vacancies was 0.8 eV off."}, "notes": ["Charges from +1 to −1 were calculated, in a supercell of 48 atoms whose images lie 11.6 Å apart. There, at one mean-value k-point, away from Γ, VASP relaxed eight defect structures with PBEsol, and then, with r²SCAN+rVV10, the best at each charge that the defect held. A relaxation stops, often at its first step in the second functional, once it is predicted to gain under 4 meV more in the first or 8 meV in the second, and that gain is counted. One that runs out of steps may have up to 50 meV left. The size correction (after Kumagai and Oba) uses a static permittivity of 9.1 to 9.4 by axis.", "Only the nearest neighbours are listed, so longer bonds may be left out.", "The remaining notes are on the crystal's structure and ground state.", "r²SCAN+rVV10 puts Cu's and Ag's filled d levels too high, so such a compound's gap is typically 0.6 to 1.1 eV too narrow, and can close.", "With spin–orbit coupling a gap in r²SCAN+rVV10 is usually too narrow, so it needn't be nearer the real one than the gap without."], "structure": {"cell": {"a": 13.175, "b": 6.289, "c": 6.218, "beta": 117.11}, "sites": [["Ag", "4c", 0.1188, 0, 0.8582], ["Al", "4c", 0.1205, 0.4774, 0.3822], ["Te", "2a", 0, 0.7102, 0], ["Te", "4c", 0.25, 0.7346, 0.7307], ["Se", "2b", 0, 0.27, 0.5]], "relaxed_in": "r²SCAN+rVV10", "starting_structure": "a calculated one from the Open Quantum Materials Database"}, "values": {"host_band_gap_eV": 2.07, "stable_charges": [0, -1], "transition_levels": [{"charges": "0/-1", "above_valence_band_eV": 0.06, "below_conduction_band_eV": 2.0, "kind": "shallow acceptor"}], "formation_energy_with_fermi_level_at_valence_band_top_eV": {"0": 1.37, "-1": 1.43}, "formation_energy_with_fermi_level_in_mid_gap_eV": 0.4, "growth_for_these_energies": {"favours_the_defect": "most", "chemical_potentials_from_elements_at_0_K_eV": {"Mg": -2.4, "Al": -1.47}, "in_equilibrium_with": ["the phases into which the crystal would decompose, in its place", "elemental Te", "solid AgAlTe₂ from the Materials Project", "solid Ag₂Te from our own calculations", "solid Al₂Se₃ (structure by analogy)", "solid MgAl₂Se₄ (structure by analogy)"]}}, "ground_state": {"method": "r²SCAN+rVV10", "program": "our DFT code", "energy_above_hull_meV_per_atom": 15, "magnetic_order": "none"}, "notes_on_the_results": {"notes": ["Aligned by the mean electrostatic potential, HSE06's valence-band top lies 0.33 eV below r²SCAN+rVV10's, and its conduction-band bottom 0.13 eV above r²SCAN+rVV10's, whose gap is 1.61 eV with the supercell's settings. These values leave out spin–orbit coupling, which narrows the ground state's gap by 0.13 eV. Unless it is said below, a deep level stays put while those edges move, so its depth changes by that edge's shift.", "The level (0/−1) is shallow: no deeper state of its hole was found by a search that began in PBEsol, and a hydrogen-like model with a calculated band mass of 0.41 free-electron masses binds it by roughly 0.064 eV.", "At a charge of −1, it has 1 Se at 2.53 Å and 3 Te at 2.73 Å, where Al had 1 Se at 2.41 Å and 3 Te at 2.62 Å.", "These energies put the crystal 16 meV per atom above its competing phases of other formulas, which is within the functional's error, so it is taken as level with them, which narrows the chemical potentials' range or fixes them.", "With the Fermi level less than 0.63 eV below the conduction-band bottom its energy is below zero, so it would form until it had pushed the Fermi level back."]}, "run_times": {"this_property": ["Our DFT code, r²SCAN single point, 2 runs (8 atoms): 12 s (48 k-points) and 15 s (180 k-points) on 4 vCPUs (AMD EPYC).", "Our DFT code, r²SCAN single point with band energies, 3 runs (8 atoms): from 7 s (48 k-points, bands at 5 k-points) to 23 s (75 k-points, bands at 4 k-points) on 4 vCPUs, summing to 46 s.", "Our DFT code, HSE06 single point with band energies (8 atoms, 50 k-points, bands at 3 k-points): 1.7 min on 16 vCPUs (AMD EPYC).", "Our DFT code, r²SCAN DFPT Γ-point phonons, permittivity and Born charges with their ground state (8 atoms, 72 k-points, 6×6×6 k-mesh for the density and further k-points of its own for the field's response): 6 s on one H100 GPU.", "pydefect, finite-size charge corrections, 7 runs: 2 to 3 s each on 4 vCPUs, summing to 15 s.", "Its runs, timed or not, include those on the perfect crystal, and any on an element, but not those behind its hull of competing phases."]}}